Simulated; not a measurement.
{"property": "core-level binding energies and their shifts (XPS)", "surface": "Ge(100)-(2×1), with one OH and one H on each dimer, and every OH on the same side of the row", "species": "CO (carbon monoxide), after a reaction on the surface. It has become CHO2 (with OH from the slab, bonded to the surface's Ge). Within the slab 1 Ge–O and 1 O–H bonds opened.", "structure_from": "r²SCAN+rVV10 in our DFT code relaxed it, after a search with a learned potential. That search was for the whole adsorbate and met this product on the way, so other products may lie lower, and the barrier to it wasn't calculated. In that functional it lies at -1.20 eV from the clean slab and the free adsorbate.", "series": ["Core levels of the products of the adsorption of light diatomic gases on Ge(100)-(2×1), with one OH and one H on each dimer, and every OH on the same side of the row, changing the molecule", "Core levels of the products of the adsorption of CO on the hydroxylated (100) faces of Si and Ge, changing the share of Ge", "Core levels of the products of the adsorption of CO on Ge(100), changing how the surface is ended"], "slab": "The slab was cut from the bulk crystal, with 7 atomic layers and an H-capped back. The lowest 2 layers and their H are held. The best arrangements from annealing with the learned potential PET-MAD-S were at most 0.01 eV lower in DFT. Here its cell has 56 Ge, 24 H, 5 O and C in all, on 1.28 nm², which makes 0.78 of the added species per nm².", "definition": "A binding energy is the energy that takes one electron out of that atom's core shell, with the other electrons relaxed and the nuclei held, as in the main line of an X-ray photoelectron spectrum (XPS). It counts from the clean face's vacuum level, with the substrate's own lines held where they are on the clean face, as spectra are aligned in practice. A measured spectrum counts from the sample's Fermi level, and so lies several eV lower, so it's the distances between the lines here, the substrate's included, that compare with one. A shift is this line less the other, so that a positive one is a higher binding energy. Its initial-state part is the change in the depth of the shell's Kohn–Sham level without a hole, and its final-state part is the rest, which is negative where the hole is better screened. Satellites, multiplets and vibrations are left out.", "method": "Plane-wave PAW DFT in VASP 6.6.1, in r²SCAN, HSE06 and PBEsol, all on that one structure, with a cutoff of 450 eV, real-space projectors, Gaussian smearing of 0.05 eV, a shifted 2×2 mesh, and the Coulomb kernel cut off across the vacuum. The PAW files are Ge_d, H, O and C. Each energy is the difference of two self-consistent total energies, with and without the hole (ΔSCF). The hole is spherical and has no spin, and the rest of the core is frozen. The runs have no spin. The electron leaves the slab. Our own classical correction turns the thin slab, with a hole in every cell, into a thick solid with one hole. It treats the hole as a charge in a layered dielectric (after Komsa and Pasquarello, Phys. Rev. Lett. 110, 095505, 2013), whose permittivity is the slab's own answer to a field in r²SCAN. With a hole the bands' fillings are held, with few or no empty bands, so VASP's warnings of too few bands and of their order are expected. The energy is minimised until a step gains under 3 meV, or for at most 16 steps (twice, if those still gain over 30), in PBEsol from the ground state's orbitals, and then in each other functional from the last one's. That aims at the state which grows out of the ground state, though where the hole pulls an empty level down, electrons can drift into it. Ge's 3d shell is in the valence, so a hole in its 3p shell stands in for one in 3d. HSE06 took one point of that mesh, plus r²SCAN's change from there to the whole mesh. Charges are Bader's, from critic2, and count the hole's own. They're only a rough guide to a shift, since a hole makes its atom's basin swell, and the border between two atoms of one element moves easily. So a species' gain of Bader electrons overstates what the hole draws from the slab, most of all where its atom is bonded to the surface. A bond here is a distance within about 0.4 Å of the sum of two covalent radii.", "scale": "The calculation gives only differences, so each functional is made to match one measured line of each element, which no shift depends on: O 1s at 539.9 eV in H2O gas (as given by Ozaki et al., 2016); C 1s at 290.84 eV in CH4 gas (as given by Wang and Chong, 2025); Ge 3d5/2 at 36.85 eV in GeH4 gas (our estimate from the unresolved doublet's 36.9 eV in Perry and Jolly, 1973, on a later calibration).", "known_errors": "Our lab check was on bare and ended faces of Si, Ge, diamond and SiC, small organic molecules on Si and Ge, and bare III–V faces. r²SCAN missed 31 measured shifts between two lines of one element in one sample by 0.12 eV on average, or 25% of their mean size (HSE06 by 0.12 eV and PBEsol by 0.14 eV), and by 0.6 at most, and had the right sign in 24 of the 25 of 0.2 eV or more. It missed 6 distances between lines of unlike elements by 0.17 eV on average, or 0.06% (HSE06 by 0.16 eV and PBEsol by 0.24 eV), and by 0.3 at most. In a change of those from one species or surface to another it missed by 0.23 eV, or 25% of the changes' mean size. That met our own marks. On the molecules by which we chose the PAW files, r²SCAN's shifts differed on average from those of all-electron PySCF, whose whole core relaxes, by 0.03 eV for O (2%; 8 molecules; 0.05 eV in the final-state part alone), 0.05 eV for C (1%; 10 molecules; 0.03 eV in the final-state part alone) and 0.04 eV for Ge (1%; 5 molecules; 0.10 eV in the final-state part alone). In tests on a few insulators and semiconductors, a line moved by 0.03 eV on average and 0.16 at most with the holes twice as far apart, at the same coverage (21 holes, in PBEsol); by 0.03 eV on average and 0.10 at most with a thicker slab (9 holes, in PBEsol); by 0.01 eV on average and 0.08 at most with a finer k-mesh (15 holes, in PBEsol); by 0.03 eV on average and 0.13 at most with a cutoff of 600 eV and exact projectors (9 holes, in r²SCAN). No shift of a surface species from a free molecule was checked against measurements, and such a one also has the error of the face's vacuum level. The lines are for this coverage, and include the field of the species in the other cells. In three PBEsol tests outside metals, a quarter of the coverage moved a line by 0.14 to 0.37 eV, or 14 to 27% of the species' change to the vacuum level. A line also depends on its structure: bonds 0.02 Å shorter moved one molecule's Hf 4f by 0.22 eV.", "substrate": {"about": "Its own lines are of a hole on one atom near the clean slab's middle, which is only 6 Å under its outermost atoms, moved by their initial-state shifts to the mean of that element's atoms there.", "binding_energy_eV": {"Ge 3d5/2": {"r²SCAN": 33.84, "HSE06": 33.95, "PBEsol": 33.87}}, "standard_deviation_of_those_atoms'_levels_in_r²SCAN_eV": {"Ge": 0.11}, "electronic_permittivity_in_the_slab's_middle_in_r²SCAN": 14.2, "change_of_the_vacuum_level_from_the_clean_face's_in_r²SCAN_eV": 0.01}, "lines": [{"line": "O 1s", "atom": "O1", "which_is": "O in CHO, bonded to C, and to Ge of the surface", "atoms_like_it_with_itself": 1, "bond_lengths_ang": {"C": [1.31], "surface Ge": [1.88]}, "height_over_the_clean_face's_outermost_heavy_atom_ang": 0.0, "binding_energy_eV": {"r²SCAN": 537.12, "HSE06": 537.12, "PBEsol": 537.14}, "shifts": [{"from": "free CO's O bonded to C", "eV": {"r²SCAN": -5.53, "HSE06": -5.49, "PBEsol": -5.61}, "initial-state_part_in_r²SCAN_eV": -1.54, "final-state_part_in_r²SCAN_eV": -3.99}], "in_r²SCAN": {"bader_charge_without_and_with_the_hole_e": [-1.2, -0.72], "species'_gain_of_bader_electrons_with_the_hole": 0.43, "correction_for_the_hole's_images_already_included_eV": 2.55}}, {"line": "C 1s", "atom": "C2", "which_is": "C in CHO, bonded to H and O, and to O of the surface", "atoms_like_it_with_itself": 1, "bond_lengths_ang": {"H": [1.1], "O": [1.31], "surface O": [1.22]}, "height_over_the_clean_face's_outermost_heavy_atom_ang": 0.9, "doubt": "Its energy was slow to settle, probably as electrons drifted into a level that the hole pulls down. So every functional's value may include some or all of that transfer, and a measured line may be split, or lie higher. ", "binding_energy_eV": {"r²SCAN": 292.76, "HSE06": 293.13, "PBEsol": 292.5}, "shifts": [{"from": "free CO's C bonded to O", "eV": {"r²SCAN": -3.58, "HSE06": -3.39, "PBEsol": -3.89}, "initial-state_part_in_r²SCAN_eV": 0.95, "final-state_part_in_r²SCAN_eV": -4.53}], "in_r²SCAN": {"bader_charge_without_and_with_the_hole_e": [1.62, 0.45], "species'_gain_of_bader_electrons_with_the_hole": 1.24, "correction_for_the_hole's_images_already_included_eV": 2.49}}, {"line": "Ge 3d5/2", "atom": "Ge3", "which_is": "surface Ge bonded to 3 Ge, and to O of the species", "atoms_like_it_with_itself": 1, "bond_lengths_ang": {"Ge": [2.44, 2.45, 2.5], "species O": [1.88]}, "height_over_the_clean_face's_outermost_heavy_atom_ang": -1.7, "binding_energy_eV": {"r²SCAN": 34.53, "HSE06": 34.67, "PBEsol": 34.5}, "shifts": [{"from": "the substrate's own line", "eV": {"r²SCAN": 0.69, "HSE06": 0.72, "PBEsol": 0.63}, "initial-state_part_in_r²SCAN_eV": 0.47, "final-state_part_in_r²SCAN_eV": 0.22}], "in_r²SCAN": {"bader_charge_without_and_with_the_hole_e": [0.54, 0.32], "correction_for_the_hole's_images_already_included_eV": 2.23}}, {"line": "O 1s", "atom": "O4", "which_is": "surface O bonded to C of the species", "atoms_like_it_with_itself": 1, "bond_lengths_ang": {"species C": [1.22]}, "hydrogen_bonds": ["accepted from O, 1.95 Å from the H"], "height_over_the_clean_face's_outermost_heavy_atom_ang": 0.6, "doubt": "Its energy was slow to settle, probably as electrons drifted into a level that the hole pulls down. So every functional's value may include some or all of that transfer, and a measured line may be split, or lie higher. ", "binding_energy_eV": {"r²SCAN": 536.63, "HSE06": 536.62, "PBEsol": 536.64}, "in_r²SCAN": {"bader_charge_without_and_with_the_hole_e": [-1.23, -0.7], "correction_for_the_hole's_images_already_included_eV": 2.6}}], "agreement_of_the_functionals": {"shifts_whose_sign_they_agree_on": 3, "shifts_whose_sign_they_disagree_on": 0, "their_mean_span": "0.24 eV, or 7% of the shifts' mean size"}, "clean_face's_top_atoms'_binding_energies_in_r²SCAN_eV": ["O bonded to H and Ge, 0.0 Å deep: 536.06", "Ge bonded to O and 3 Ge, 1.7 Å deep: 34.35", "Ge bonded to H and 3 Ge, 1.6 Å deep: 33.93", "Ge bonded to 4 Ge, 2.9 Å deep: 33.77"], "structure": {"about": "In Å, with z along the outward normal. The atoms with lines are numbered, and the rest of the species and the slab's nearest atoms follow.", "cell_ang": [[11.313, 0.0, 0.0], [0.0, 11.313, 0.0], [0.0, 0.0, 23.0]], "atoms": ["O1 0.00 0.00 0.00", "C2 0.88 0.48 0.83", "Ge3 0.62 -0.37 -1.74", "O4 2.05 0.71 0.58", "H 0.45 0.67 1.83", "H 2.88 2.47 0.55", "Ge -1.32 -1.29 -2.91", "Ge 1.55 1.59 -2.88", "Ge 2.38 -2.13 -1.65", "O 3.21 3.19 -0.02", "Ge 3.47 2.53 -1.66", "H 2.70 -2.46 -0.19", "Ge 2.88 0.22 -4.44", "Ge 0.04 -2.63 -4.46"]}, "run_times": ["the ground state of a slab in VASP, in PBEsol and then r²SCAN, with its answer to a field (86 atoms): 1,472 s on 16 vCPUs (AMD EPYC).", "the ground state of a slab in VASP, in PBEsol and then r²SCAN and then HSE06 (86 atoms): 1,708 s on 16 vCPUs (AMD EPYC).", "a core hole of a slab in VASP, in PBEsol and then r²SCAN, 4 runs (86 atoms): 587 to 796 s each on 16 vCPUs (AMD EPYC, Intel Xeon).", "a core hole of a slab in VASP, in PBEsol and then r²SCAN and then HSE06, 4 runs (86 atoms): 1,388 to 2,025 s each on 16 vCPUs (AMD EPYC, Intel Xeon).", "a core hole of a slab in VASP, in r²SCAN (86 atoms): 1,324 s on 16 vCPUs (Intel Xeon).", "a core hole of a slab in VASP, in r²SCAN and then HSE06 (86 atoms): 1,739 s on 16 vCPUs (Intel Xeon)."]}